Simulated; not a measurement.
{"formula": "V2Mo3Cr2", "space_group": "C2/m", "property": "altermagnetism and spin splitting", "method": {"name": "r²SCAN", "program": "dft", "known_error": "Its classing of a given order agreed with a second analysis for all 137 antiferromagnets in our tests, so it is as sure as the calculated order and structure."}, "notes": ["The remaining notes are on the crystal's structure and ground state.", "r²SCAN puts the magnetic metals Cr, Fe and Co too low in energy beside many of their compounds, so one that has been made can seem unstable, most of all where that element is among its competing phases.", "r²SCAN can give a metal moments that are too large, or that the real one lacks, and can choose the wrong order."], "structure": {"cell": {"a": 9.585, "b": 3.045, "c": 6.863, "beta": 98.48}, "sites": [["V", "4i", 0.4279, 0, 0.2918], ["Mo", "2a", 0, 0, 0], ["Mo", "4i", 0.2858, 0, 0.8504], ["Cr", "4i", 0.1422, 0, 0.4317]], "relaxed_in": "r²SCAN", "starting_structure": "a calculated one from the Alexandria database"}, "values": {"is_altermagnet": false, "largest_spin_moment_within_a_sphere_μB": 1.98}, "ground_state": {"method": "r²SCAN", "program": "dft", "energy_above_hull_meV_per_atom": 96, "magnetic_order": "antiferromagnetic"}, "notes_on_the_results": {"notes": ["In the calculated order, spins are opposed in all of the Cr–V pairs at 2.60 Å and in all at 2.62 Å. The real crystal's pattern can be another.", "It isn't an altermagnet, since a translation takes one spin's atoms to the other's, which makes the two spins' bands the same at every k-point. None of the orders that were searched is one."]}}